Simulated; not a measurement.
{"formula": "FeNi3", "space_group": "C2/m", "property": "electric field gradients and quadrupole couplings", "method": {"name": "r²SCAN", "program": "our DFT code", "known_error": "In our tests on 74 crystals, none a known magnet or with a U, 83 quadrupole couplings lay typically 10% from the measured ones, but small ones can be far off, and in four salts with nearly degenerate d orbitals Fe's Mössbauer splittings were mostly 1.6 to 3 times too large."}, "notes": ["The gradients are for atoms at rest. Vzz is the tensor's principal value of largest size. A coupling is the size of eQVzz/h, for the isotope's tabulated quadrupole moment Q (Stone, IAEA, INDC(NDS)-0833, 2021). A site's number counts its element's sites in the structure's order.", "The gradients are those of the magnetic state, whose order, uneven filling of the orbitals or slight distortion can give a site a gradient or an asymmetry that the structure's symmetry forbids. Where it makes a site's atoms differ, the largest is given. An NQR line leaves out the hyperfine field of that order, which would split it.", "The remaining notes are on the crystal's structure and ground state.", "r²SCAN puts the magnetic metals Cr, Fe and Co too low in energy beside many of their compounds, so one that has been made can seem unstable, most of all where that element is among its competing phases.", "r²SCAN can give a metal moments that are too large, or that the real one lacks, and can choose the wrong order."], "caution": "Some of these results are doubtful; see the notes after them.", "values": {"sites": {"Fe": {"Vzz_1e21_V_per_m2": -2.7, "asymmetry": 0.46}, "Ni1": {"Vzz_1e21_V_per_m2": 2.31, "asymmetry": 0.66, "Vzz_axis": "at 24° to its shortest bond (to Ni)", "isotope": "61Ni", "quadrupole_coupling_size_MHz": 9.04, "highest_NQR_line_MHz": 4.84}, "Ni2": {"Vzz_1e21_V_per_m2": -0.75, "asymmetry": 0.41, "Vzz_axis": "along a", "isotope": "61Ni", "quadrupole_coupling_size_MHz": 2.92, "highest_NQR_line_MHz": 1.5}}}, "structure": {"cell": {"a": 8.225, "b": 2.484, "c": 4.32, "beta": 99.79}, "sites": [["Fe", "2a", 0, 0, 0], ["Ni", "2d", 0, 0.5, 0.5], ["Ni", "4i", 0.2495, 0, 0.7445]], "relaxed_in": "r²SCAN", "starting_structure": "a calculated one from the Alexandria database"}, "ground_state": {"method": "r²SCAN", "program": "our DFT code", "energy_above_hull_meV_per_atom": 83, "magnetic_order": "ferromagnetic"}, "notes_on_the_results": {"notes": ["By Löwdin's projections, Ni1's d orbitals hold 8.82 electrons, and dxy + dx²−y² − (dxz + dyz)/2 − dz² is +0.07, with z along the axis of Vzz; Ni2's d orbitals hold 8.81 electrons, and dxy + dx²−y² − (dxz + dyz)/2 − dz² is −0.01, with z along the axis of Vzz. These counts move charge from anions to cations, so they compare only between sites with like neighbours, and to about 0.03 electron. A positive imbalance makes Vzz more positive, but uneven p orbitals, which aren't counted, often outweigh it.", "The gradient at Ni1 and Ni2 is less sure than the known error says. In our repeats of gradients over 0.3 × 10²¹ V/m² that passed our other checks, our DFT code's and VASP's sizes differed by over a quarter at 17 of 48 sites of Ni and 12 of 44 of Ir, against 4% of all others.", "At Fe, a coarser mesh of k-points may change the gradient by up to a quarter, or by 0.04 × 10²¹ V/m² where it is small.", "The remaining notes are on the crystal's structure and ground state.", "The crystal lies 83 meV per atom above another structure of this formula, a measured one (COD 9013941) in space group Pm-3m."]}, "run_times": {"this_property": ["Our DFT code, r²SCAN single point with electric field gradients, 2 runs (4 atoms, spin-polarised): 2.4 min (9,600 k-points) and 4.3 min (25,200 k-points) on 16 vCPUs (AMD EPYC).", "Our DFT code, r²SCAN single point (4 atoms, 5,184 k-points, spin-polarised): 71 s on 16 vCPUs (AMD EPYC).", "Together these used 2.1 vCPU-hours."]}}